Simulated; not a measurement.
{"formula": "RbBi2", "space_group": "Fd-3m", "property": "sound speeds, the Debye temperature, and rough estimates of the thermal conductivity", "method": {"name": "Christoffel's equation for sound, starting from the crystal as relaxed in PBEsol", "program": "dft", "run_in": "PBEsol", "by_quantity": ["Debye temperature, longitudinal speed of sound, transverse speed of sound: PBEsol, from the elastic constants"], "in_general": "The elastic constants, from strained cells in the ground state's own method, give the speeds and the Debye temperature. Cahill's model gives the conductivity of a glass, and Slack's formula a rough one for the crystal, with no scattering calculated and the anharmonicity guessed from Poisson's ratio. In our test on 51 measured crystals, with r²SCAN's elastic constants, Slack's was typically off by a factor of 2.6, either way. The ground state's own program gives the stresses. Our own scripts fit the elastic constants to them, and apply the published formulas."}, "structure": {"origin_choice": 2, "cell": {"a": 9.517}, "sites": [["Rb", "8a", 0.125, 0.125, 0.125], ["Bi", "16d", 0.5, 0.5, 0.5]], "relaxed_in": "PBEsol", "starting_structure": "a calculated one from the Materials Project"}, "values": {"longitudinal_sound_speed_of_a_polycrystal_in_km/s": 2.45, "shear_sound_speed_of_a_polycrystal_in_km/s": 1.16, "Debye_mean_of_the_sound_speeds_in_km/s": 1.31, "highest_sound_speed_in_any_direction_in_km/s": 2.46, "lowest_sound_speed_in_any_direction_in_km/s": 1.16, "acoustic_impedance_of_a_polycrystal_in_MRayl": 19.0, "Debye_temperature_from_the_elastic_constants_in_K": 118, "least_lattice_thermal_conductivity_at_300_K_by_Cahill's_model_in_W/(m_K)": 0.24, "lattice_thermal_conductivity_at_300_K_by_Slack's_formula_in_W/(m_K)": null}, "notes_on_the_results": {"notes": ["Sound, from the elastic constants by the DFT code's PBEsol: in a polycrystal 2.45 km/s lengthwise and 1.16 in shear, from a bulk modulus of 32.6 GPa, a shear modulus of 10.5 GPa and a density of 7.76 g/cm³. Its acoustic impedance is 19.0 MRayl.", "The three waves' speeds in km/s are 2.46, 1.16 and 1.16 along a. Over all directions they range from 1.16 to 2.46.", "Debye temperature: 118 K, from a mean speed of 1.31 km/s, which is over the single crystal's directions and weights the slowest waves most.", "Cahill's model gives 0.24 W/(m K) at 300 K for the conductivity that its lattice would have as a glass, which is roughly the least that it could have.", "In PBEsol it is a metal, whose electrons carry and scatter heat, so Slack's estimate is left out."]}, "run_times": {"this_calculation": ["PBEsol relaxation in a fixed cell for the elastic constants, 2 runs (6 atoms, 10×10×10 k-mesh, 3 steps): 25 to 26 s each on 16 vCPUs (Intel Xeon)."]}}